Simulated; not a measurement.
{"formula": "La2PdPt", "space_group": "Amm2", "property": "surface energy and work function", "of": {"face": "(0 0 1)", "terminations": ["La, with Pd at 0.51 Å beneath it as cut", "La, with Pt at 0.50 Å beneath it as cut"]}, "method": {"name": "r²SCAN on a slab", "program": "dft", "known_error": "In our r²SCAN tests, work functions were 0.2 eV too low on average and up to 0.7 (37 faces of 16 crystals), and five elements' mean surface energies within 21% of measurement; compounds' are untested."}, "notes": ["The surface stress is rough: in our test on one face of a metal, it went from 0.8 to 1.9 N/m with the mesh and the thickness.", "The cut breaks 21.9 La–La (3.97 Å), 5.5 La–Pd (3.07 Å) and 5.5 La–Pt (3.06 Å) bonds per nm², for the two new faces together.", "The slab's two sides differ, so its energy and stress are their means, and any pair of numbers is in the order of the terminations.", "The slab is bare and stoichiometric. A learned potential (PET-OMat) chose its cut and starting positions, from which r²SCAN relaxed it, with its middle held. A reconstruction may have been missed, and no other thickness was tried.", "The values leave out spin–orbit coupling."], "values": {"mean_surface_energy_J_per_m2": 0.79, "work_function_eV": [2.56, 2.45], "mean_tensile_surface_stress_averaged_over_directions_N_per_m": 1.6, "outer_atoms_move_out_from_slab_middle_A": [{"La": -0.06}, {"La": -0.02}]}, "structure": {"cell": {"a": 4.595, "b": 3.984, "c": 11.11}, "sites": [["La", "2a", 0, 0, 0], ["La", "2b", 0.5, 0, 0.2697], ["Pd", "2a", 0, 0, 0.7237], ["Pt", "2b", 0.5, 0, 0.5447]], "relaxed_in": "r²SCAN", "starting_structure": "a calculated one from the Open Quantum Materials Database", "slab": {"atoms": 12, "thickness_A": 16.7, "surface_cell": {"a": 3.98, "b": 4.59, "gamma": 90.0}}}, "ground_state": {"method": "r²SCAN", "program": "dft", "energy_above_hull_meV_per_atom": 0, "magnetic_order": "none"}, "run_times": {"this_property": ["The learned potential PET-OMat, first guess at the structure, which DFT may not use (4 atoms): 11 s on 4 vCPUs (AMD EPYC).", "The learned potential PET-OMat, screening and relaxations of candidate slabs, 3 runs (at most 112 atoms): from 22 s (1 face) to 1.9 min (13 faces) on 16 vCPUs (AMD EPYC), summing to 2.7 min.", "r²SCAN relaxation in a fixed cell, 4 runs (cell with vacuum): from 27 s to 63 s (both of those: 16 atoms, 56 k-points, 5 steps) on 16 vCPUs, summing to 2.8 min.", "r²SCAN single point, 4 runs (cell with vacuum): from 32 s (12 atoms, 168 k-points) to 84 s (16 atoms, 120 k-points) on 16 vCPUs (Intel Xeon), summing to 3.7 min.", "r²SCAN single point, 3 runs (4 atoms): from 79 s (2,940 k-points) to 1.8 min (2,160 k-points) on 4 vCPUs (Intel Xeon), summing to 4.8 min.", "Together these used 2.8 vCPU-hours.", "These runs were for 4 cuts of its faces together."]}}